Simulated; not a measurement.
{"material": "amorphous Y₀.₈Si₀.₂O₁.₆ on GaN", "family": "amorphous insulators on GaN and silicon carbide", "design": {"channel": "GaN", "host": "Y", "guest": "Si", "share": 0.2, "nitrogen": 0}, "what": "one cell of amorphous Y₀.₈Si₀.₂O₁.₆", "formula": "Y32O64Si8", "method": "Quenched from the melt with the learned potential PET-MAD, which also gave the vibrations, and relaxed with its cell in r²SCAN (our DFT code). The gap with vibrations is from one snapshot, so its difference from the gap at rest is noisy. A gap is at Γ. It passes over one filled level for every 20 anions, and up to as many empty ones that are spread over fewer than ten atoms. The optical permittivity is from r²SCAN in VASP.", "check_against_measurements": {"summary": "Barriers for holes were compared with 18 photoemission values from three groups, mostly of simple oxides on GaN. A change of insulator within one group's values was 0.63 eV off, against 1.03 eV for predicting no change, but among the metal oxides alone it was hardly better than predicting no change. Barriers for electrons failed the same check (1.6 eV off, no better than no change), and oxynitrides, the interface's own dipole and the other properties are unchecked.", "properties": {"barrier for holes": {"bar": "missed, with an error in a change of 0.63 eV, where 0.5 was allowed and predicting no change gives 1.03", "least_change_taken_as_resolved": "0.65 eV"}}, "failed": {"barrier for electrons": "an error in a change of 1.63 eV, against a bar of 0.50 and 1.60 for predicting no change"}}, "known_limit": "Against 12 measured cases on GaN and SiC, ten of this method's conduction edges were within about 0.8 eV, as often high as low. MgO's was about 3 eV too low, and that of an oxide of Al and Ti 1.5 eV too high. So a change in the barrier for electrons between insulators was no better than predicting none.", "caveats": ["By our own rule, a cell is partly crystallised if its cations' strongest Bragg peak is over half a perfect crystal's. Glassy ones have 0.15 to 0.4 of it, and some lie between.", "The hybrid's gaps of these glasses can miss those of real films by about 2 eV either way. Silica's is 9.9 eV against a measured 8.9 (Afanas'ev and Stesmans, 2000), and MgO's barriers on GaN are 2.3 eV for holes and 0.1 for electrons, against a measured 1.2 and 2.8 (Supardan and colleagues, 2019)."], "quench_ps": 13.8, "partly_crystallised": false, "density_g_cm3": 4.653, "optical_permittivity_zz": 3.489, "gap_ev": {"r2scan": 4.415, "hse06": 5.426, "dielectric_dependent_pbe0": 6.501, "dielectric_dependent_pbe0_with_vibrations": 6.328}, "cations": {"Si": {"anions_around": 4.0, "median_bond_angstrom": 1.626}, "Y": {"anions_around": 6.656, "median_bond_angstrom": 2.312}}, "largest_force_left_ev_angstrom": 0.03, "structure_from_learned_potential": {"lattice_angstrom": [[11.357, 0.0, 0.0], [0.0, 11.357, 0.0], [0.0, 0.0, 11.357]], "sites_fractional": [["O", 0.9203, 0.7454, 0.6844], ["Y", 0.6312, 0.4076, 0.251], ["Y", 0.2867, 0.326, 0.7785], ["O", 0.9891, 0.0323, 0.73], ["Si", 0.4003, 0.7405, 0.4101], ["O", 0.5222, 0.5973, 0.6289], ["O", 0.6423, 0.0731, 0.5581], ["Si", 0.8501, 0.4697, 0.099], ["O", 0.5597, 0.7487, 0.0178], ["O", 0.4265, 0.3235, 0.3848], ["Y", 0.3084, 0.4639, 0.2993], ["O", 0.9464, 0.2987, 0.6221], ["O", 0.0715, 0.0959, 0.9329], ["O", 0.6522, 0.8678, 0.1887], ["Y", 0.7969, 0.9196, 0.7359], ["Y", 0.9626, 0.6927, 0.8908], ["O", 0.0922, 0.6101, 0.5003], ["O", 0.1488, 0.5565, 0.228], ["Y", 0.0867, 0.789, 0.5731], ["O", 0.9801, 0.4182, 0.1228], ["O", 0.7522, 0.3652, 0.1017], ["Y", 0.719, 0.193, 0.9997], ["O", 0.5697, 0.2341, 0.153], ["Y", 0.5898, 0.1808, 0.7295], ["O", 0.7226, 0.071, 0.8254], ["O", 0.3399, 0.8045, 0.2964], ["O", 0.1409, 0.1439, 0.3871], ["O", 0.6417, 0.8329, 0.6549], ["O", 0.9157, 0.9179, 0.5114], ["O", 0.8428, 0.5533, 0.9807], ["Y", 0.5982, 0.7077, 0.8074], ["Y", 0.2467, 0.7855, 0.8922], ["Y", 0.4886, 0.154, 0.3063], ["O", 0.0485, 0.8759, 0.8963], ["O", 0.6673, 0.0435, 0.3319], ["O", 0.7807, 0.046, 0.1126], ["O", 0.3904, 0.0566, 0.4475], ["Y", 0.4454, 0.8678, 0.1246], ["O", 0.2772, 0.4566, 0.6396], ["Y", 0.3307, 0.6363, 0.6515], ["Y", 0.6702, 0.6683, 0.5125], ["O", 0.1198, 0.356, 0.8702], ["O", 0.1757, 0.7259, 0.7281], ["O", 0.5356, 0.7872, 0.4268], ["O", 0.1643, 0.2269, 0.6514], ["Y", 0.441, 0.5932, 0.0038], ["Si", 0.908, 0.8497, 0.3868], ["O", 0.0394, 0.1453, 0.1575], ["Y", 0.5117, 0.419, 0.5507], ["Y", 0.0651, 0.293, 0.2736], ["Si", 0.0835, 0.9971, 0.8313], ["O", 0.6686, 0.3485, 0.6571], ["Y", 0.1403, 0.7363, 0.1615], ["Y", 0.9618, 0.5886, 0.3545], ["O", 0.3347, 0.1657, 0.9094], ["Y", 0.726, 0.4374, 0.8314], ["O", 0.1525, 0.9592, 0.5256], ["O", 0.2439, 0.3102, 0.1467], ["Y", 0.2895, 0.2243, 0.5052], ["Y", 0.8051, 0.359, 0.5079], ["O", 0.0384, 0.7966, 0.3494], ["O", 0.3864, 0.5988, 0.4154], ["O", 0.9601, 0.5292, 0.7517], ["O", 0.5963, 0.5429, 0.9084], ["Y", 0.149, 0.4558, 0.0256], ["Y", 0.4383, 0.3064, 0.0344], ["O", 0.4294, 0.2656, 0.647], ["O", 0.9398, 0.7768, 0.0913], ["Si", 0.8782, 0.6079, 0.6679], ["O", 0.9465, 0.4, 0.3825], ["O", 0.1888, 0.3706, 0.4163], ["Y", 0.4921, 0.9334, 0.5682], ["Si", 0.3519, 0.035, 0.8483], ["Y", 0.7456, 0.7252, 0.0752], ["Si", 0.7112, 0.1268, 0.4448], ["Y", 0.9898, 0.2446, 0.801], ["Y", 0.0899, 0.4337, 0.5732], ["O", 0.3191, 0.7325, 0.0723], ["O", 0.6503, 0.491, 0.4287], ["O", 0.3379, 0.7963, 0.5296], ["O", 0.4003, 0.6941, 0.8257], ["Y", 0.9731, 0.9757, 0.0901], ["O", 0.7423, 0.6029, 0.714], ["O", 0.4478, 0.0255, 0.7442], ["Y", 0.0224, 0.0996, 0.5394], ["O", 0.6554, 0.2536, 0.4037], ["O", 0.5765, 0.2787, 0.8986], ["O", 0.8363, 0.2927, 0.8911], ["O", 0.3703, 0.0524, 0.194], ["Si", 0.7368, 0.9729, 0.2262], ["O", 0.3684, 0.9442, 0.9567], ["O", 0.8627, 0.5563, 0.5358], ["O", 0.8669, 0.9389, 0.2797], ["O", 0.7964, 0.5578, 0.2031], ["Y", 0.2136, 0.1164, 0.0865], ["O", 0.1255, 0.6448, 0.9802], ["O", 0.8474, 0.1526, 0.4597], ["Y", 0.2304, 0.9707, 0.3542], ["O", 0.1528, 0.9348, 0.1549], ["O", 0.2233, 0.9856, 0.7935], ["O", 0.7778, 0.7919, 0.8867], ["O", 0.3357, 0.4396, 0.9388], ["O", 0.8202, 0.7381, 0.3918], ["O", 0.4693, 0.4685, 0.1601]]}, "structure_after_r2scan": {"lattice_angstrom": [[11.289, 0.144, 0.115], [0.144, 11.508, -0.176], [0.115, -0.176, 11.25]], "sites_fractional": [["O", 0.9159, 0.7458, 0.678], ["Y", 0.631, 0.4164, 0.2446], ["Y", 0.2955, 0.3239, 0.7819], ["O", 0.9919, 0.0323, 0.7266], ["Si", 0.4016, 0.7424, 0.4113], ["O", 0.5234, 0.591, 0.6272], ["O", 0.658, 0.0585, 0.5705], ["Si", 0.85, 0.4757, 0.0914], ["O", 0.5602, 0.7417, 0.021], ["O", 0.4206, 0.3263, 0.386], ["Y", 0.2999, 0.466, 0.3069], ["O", 0.9549, 0.304, 0.6174], ["O", 0.0734, 0.1003, 0.9315], ["O", 0.6498, 0.8796, 0.1816], ["Y", 0.791, 0.9174, 0.7307], ["Y", 0.9668, 0.6982, 0.8861], ["O", 0.0934, 0.6076, 0.5019], ["O", 0.1439, 0.5575, 0.2259], ["Y", 0.0866, 0.7883, 0.5698], ["O", 0.9781, 0.4167, 0.1138], ["O", 0.7472, 0.3791, 0.0848], ["Y", 0.7213, 0.1943, 0.9986], ["O", 0.5758, 0.242, 0.1608], ["Y", 0.5938, 0.1796, 0.7334], ["O", 0.7192, 0.0662, 0.8332], ["O", 0.344, 0.8088, 0.2993], ["O", 0.1445, 0.1471, 0.3886], ["O", 0.6378, 0.8252, 0.6561], ["O", 0.9108, 0.9175, 0.5118], ["O", 0.8478, 0.5578, 0.9739], ["Y", 0.5981, 0.7059, 0.8111], ["Y", 0.246, 0.7877, 0.8949], ["Y", 0.4929, 0.158, 0.3103], ["O", 0.0468, 0.8825, 0.8962], ["O", 0.6674, 0.046, 0.3379], ["O", 0.7844, 0.0533, 0.1183], ["O", 0.3949, 0.0596, 0.4498], ["Y", 0.4447, 0.8686, 0.1233], ["O", 0.2884, 0.4525, 0.6391], ["Y", 0.3337, 0.6353, 0.6489], ["Y", 0.6672, 0.6608, 0.5129], ["O", 0.1196, 0.3698, 0.8591], ["O", 0.1714, 0.7261, 0.7287], ["O", 0.5393, 0.7803, 0.4233], ["O", 0.1702, 0.2224, 0.6597], ["Y", 0.4376, 0.5904, 0.0054], ["Si", 0.9022, 0.8444, 0.3872], ["O", 0.0389, 0.1427, 0.1604], ["Y", 0.5163, 0.4085, 0.5533], ["Y", 0.0612, 0.2923, 0.2735], ["Si", 0.084, 0.9987, 0.8291], ["O", 0.6713, 0.3459, 0.6631], ["Y", 0.1351, 0.7377, 0.1633], ["Y", 0.9604, 0.5821, 0.3535], ["O", 0.3308, 0.1638, 0.9107], ["Y", 0.7298, 0.4364, 0.8327], ["O", 0.149, 0.9539, 0.5139], ["O", 0.2401, 0.3084, 0.147], ["Y", 0.2867, 0.2297, 0.5059], ["Y", 0.8075, 0.3561, 0.5063], ["O", 0.0321, 0.7857, 0.3473], ["O", 0.3799, 0.6042, 0.4145], ["O", 0.9693, 0.5374, 0.744], ["O", 0.59, 0.5393, 0.9014], ["Y", 0.1473, 0.4603, 0.0255], ["Y", 0.4334, 0.3048, 0.045], ["O", 0.4341, 0.2589, 0.6469], ["O", 0.9421, 0.781, 0.087], ["Si", 0.8788, 0.6095, 0.6644], ["O", 0.9198, 0.3966, 0.3567], ["O", 0.1758, 0.3742, 0.4204], ["Y", 0.4961, 0.9325, 0.5673], ["Si", 0.3517, 0.0335, 0.8479], ["Y", 0.7489, 0.7299, 0.0759], ["Si", 0.7119, 0.1232, 0.4562], ["Y", 0.9999, 0.2457, 0.7975], ["Y", 0.0948, 0.4438, 0.5944], ["O", 0.3175, 0.7363, 0.073], ["O", 0.6512, 0.4836, 0.4276], ["O", 0.3433, 0.7987, 0.5371], ["O", 0.3986, 0.6921, 0.8263], ["Y", 0.9751, 0.9772, 0.0887], ["O", 0.7447, 0.5989, 0.7161], ["O", 0.4519, 0.0248, 0.7448], ["Y", 0.0224, 0.0966, 0.536], ["O", 0.6426, 0.246, 0.4319], ["O", 0.5711, 0.2733, 0.9051], ["O", 0.8359, 0.2851, 0.8805], ["O", 0.3731, 0.0582, 0.1948], ["Si", 0.7372, 0.9772, 0.2262], ["O", 0.3669, 0.9456, 0.957], ["O", 0.8645, 0.5516, 0.5326], ["O", 0.8638, 0.9316, 0.2791], ["O", 0.7966, 0.566, 0.1982], ["Y", 0.2152, 0.1145, 0.0867], ["O", 0.1277, 0.6464, 0.9788], ["O", 0.8486, 0.1535, 0.4581], ["Y", 0.2388, 0.9774, 0.3501], ["O", 0.1554, 0.9343, 0.155], ["O", 0.2256, 0.9823, 0.7909], ["O", 0.7769, 0.792, 0.8864], ["O", 0.3358, 0.4354, 0.9451], ["O", 0.8157, 0.7355, 0.3941], ["O", 0.4635, 0.4703, 0.163]]}, "run_times": ["r²SCAN and HSE06 on the channel's crystal in our DFT code (4 atoms): 11 s on 16 vCPUs (Intel Xeon).", "melt, quench and vibrations of the glass with PET-MAD, 6 runs (104 atoms): 2,905 to 3,006 s each on 4 vCPUs (AMD EPYC).", "r²SCAN relaxation of the glass in our DFT code, 6 runs (104 atoms): 149 to 583 s each on 16 vCPUs (AMD EPYC, Intel Xeon).", "levels of the glass in our DFT code, once with HSE06 and twice with dielectric-dependent PBE0, 6 runs (104 atoms): 224 to 432 s each on 16 vCPUs (AMD EPYC, Intel Xeon).", "melt and quench of the insulator on the channel with PET-MAD, 10 runs (281 atoms): 1,035 to 2,093 s each on 16 vCPUs (AMD EPYC).", "r²SCAN relaxation of the stack in our DFT code, 10 runs (371 atoms): 319 to 1,442 s each on 16 vCPUs (AMD EPYC, Intel Xeon)."]}